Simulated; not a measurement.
{"formula": "GaTiVO6", "space_group": "P4_2nm", "property": "spin–orbit splittings at the band edges", "method": {"name": "r²SCAN with spin–orbit coupling", "program": "dft", "known_error": "In our tests on 11 semiconductors with no atom heavier than tellurium, r²SCAN's split-off energies were typically 5% under the measured ones (in Carrier and Wei, arXiv:cond-mat/0403409), while its gaps are usually too narrow, and its spin splittings have had only one test against measurement (Sakano et al., arXiv:1205.3005)."}, "notes": ["The bands, and so the gap, were made self-consistent with spin–orbit coupling, with no atom moved.", "The remaining notes are on the crystal's structure and ground state.", "The gap in r²SCAN is typically 20 to 30% too narrow, by our tests."], "values": {"r²SCAN_gap_without_the_coupling_eV": 1.31, "r²SCAN_gap_with_the_coupling_eV": 1.31, "valence_top_at": "Γ", "conduction_bottom_at": "Γ", "valence_spin_splitting_meV": 0, "valence_spin_splitting_coefficient_α_eV_Å": "under 0.05", "conduction_spin_splitting_meV": 0, "conduction_spin_splitting_coefficient_α_eV_Å": "under 0.05"}, "structure": {"cell": {"a": 4.55, "c": 8.7}, "sites": [["Ga", "2a", 0, 0, 0], ["Ti", "2a", 0, 0, 0.3289], ["V", "2a", 0, 0, 0.6629], ["O", "4c", 0.1918, 0.1918, 0.5131], ["O", "4c", 0.1948, 0.1948, 0.8301], ["O", "4c", 0.2033, 0.2033, 0.1718]], "relaxed_in": "r²SCAN", "starting_structure": "a calculated one from the Alexandria database"}, "ground_state": {"method": "r²SCAN", "program": "dft", "energy_above_hull_meV_per_atom": 78, "magnetic_order": "none"}, "notes_on_the_results": {"notes": ["Without the coupling, neither edge is a threefold level that lies clear of the other bands, so no split-off energy is given.", "Spins at the valence edge: the band's two branches lie within 1 meV of each other. Near Γ they have no splitting that is linear in k, or one with a coefficient under 0.05 eV Å.", "Spins at the conduction edge: the band's two branches lie within 1 meV of each other. Near Γ they have no splitting that is linear in k, or one with a coefficient under 0.05 eV Å."]}, "run_times": {"this_property": ["r²SCAN+SOC single point with band energies (18 atoms, 75 k-points, with a search for the band edges over many further k-points): 34 s on 16 vCPUs (AMD EPYC)."]}}